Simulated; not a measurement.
{"formula": "Rb3BiNp2Se6", "space_group": "C2/m", "property": "relaxed structure and formation energy", "method": {"name": "r²SCAN+rVV10", "program": "dft", "known_error": "On compounds of Pa to Cm in our tests, with or without rVV10, it missed over 50 measured formation enthalpies by 0.07 to 0.08 eV per atom and 147 volumes by 2.2% on average."}, "notes": ["A learned potential took the relaxation's first steps, and DFT finished it. No distortion of lower symmetry was looked for, except any that an order of spins or orbitals brings, so the crystal may be unstable against one.", "The values with spin–orbit coupling rest on a further run, with no atom moved and the spins started along c. All the others leave it out. With Pa to Cm we haven't tested the coupling's effect on the formation energy against measurement, and it can differ much between functionals and between programs.", "The hull is built from a list of measured and predicted phases of these elements, in the same method. Most of those were relaxed by a learned potential and then loosely by DFT, which in a few left the potential's cell as it was.", "In our tests the cohesive energies of Th to Cm missed by up to 1 eV per atom.", "Without spin–orbit coupling, which lowers free atoms of Tl, Pb, Bi and Po, the cohesive energy is too high.", "A label such as Rb1 counts that element's sites, in the structure's order.", "The formation energy is relative to bcc Rb, rhombohedral Bi, α-Np and trigonal Se.", "Our list of phases has no other structure of this formula, so none was compared.", "A partly filled 5f shell has several states in r²SCAN, and a calculation can end in one that is up to 0.1 eV per atom above the lowest, with another gap and another ranking of the magnetic orders.", "The moments on neptunium are the spins alone, without the orbital moment, which opposes the spin and is usually as large or larger. The real moments on neptunium, and their order, may be quite different, or they may vanish.", "Neptunium has no stable isotope, so this crystal is radioactive.", "Its two gaps alone don't show whether spin–orbit coupling has inverted the bands.", "With spin–orbit coupling a gap in r²SCAN+rVV10 is usually too narrow, unless the bands are inverted, so it needn't be nearer the real one than the gap without.", "r²SCAN+rVV10 can choose the wrong magnetic order, or give one to a crystal that really has none."], "caution": "Some of these results are doubtful; see the notes after them.", "values": {"formation_energy_eV_per_atom": -1.503, "energy_above_hull_meV_per_atom": 0, "cohesive_energy_eV_per_atom": 4.09, "band_gap_eV": 1.23, "gap_is_direct": false, "least_direct_gap_eV": 1.34, "density_g_per_cm3": 6.12, "volume_Å3_per_atom": 31.98, "magnetic_order": "ferromagnetic", "kind_of_order_is_decided_in_this_method": false, "net_moment_μB_per_formula_unit": 8.0, "formation_energy_with_spin_orbit_eV_per_atom": -1.441, "band_gap_with_spin_orbit_eV": 0.61, "dimensions_of_bonding": 3, "is_polar": false, "nearest_neighbours_Å": {"Np–Se": 2.95, "Bi–Se": 2.97, "Rb–Se": 3.42}, "neighbours": {"Rb1": "6 Se at 3.43 Å [RbSe₆ octahedron, angles 78 to 102°]", "Rb2": "6 Se (2 at 3.42 and 4 at 3.43 Å) [RbSe₆ octahedron, angles 78 to 103°]", "Bi": "6 Se (2 at 2.97 and 4 at 2.98 Å) [BiSe₆ octahedron, angles 86 to 94°]", "Np": "6 Se (2 at 2.95, 2 at 2.96 and 2 at 2.97 Å) [NpSe₆ octahedron, angles 86 to 94°]", "Se1": "1 Bi at 2.97 Å, 2 Np at 2.97 Å and 3 Rb (2 at 3.42 and 1 at 3.43 Å)", "Se2": "2 Np at 2.95 and 2.96 Å, 1 Bi at 2.98 Å and 3 Rb at 3.43 Å"}, "lowest_mixture_of_other_formulas": [{"formula": "RbNpSe2", "space_group": "R-3m", "share_of_atoms": 0.667, "formation_energy_eV_per_atom": -1.794, "structure_is_from": "Alexandria"}, {"formula": "RbBiSe2", "space_group": "R-3m", "share_of_atoms": 0.333, "formation_energy_eV_per_atom": -0.917, "structure_is_by_analogy": true}], "energy_above_that_mixture_meV_per_atom": -1}, "structure": {"cell": {"a": 7.52, "b": 12.932, "c": 8.269, "beta": 107.37}, "sites": [["Rb", "2a", 0, 0, 0], ["Rb", "4g", 0, 0.335, 0], ["Bi", "2d", 0, 0.5, 0.5], ["Np", "4h", 0, 0.1679, 0.5], ["Se", "4i", 0.2339, 0, 0.7023], ["Se", "8j", 0.2353, 0.3328, 0.7031]], "relaxed_in": "r²SCAN+rVV10", "before_relaxation": {"source": "a calculated one from the Alexandria database", "space_group": "C2/m", "cell": {"a": 7.523, "b": 13.025, "c": 8.357, "beta": 107.43}, "sites": [["Rb", "2a", 0, 0, 0], ["Rb", "4g", 0, 0.3367, 0], ["Bi", "2d", 0, 0.5, 0.5], ["Np", "4h", 0, 0.167, 0.5], ["Se", "4i", 0.2245, 0, 0.6973], ["Se", "8j", 0.2367, 0.3295, 0.6984]]}}, "notes_on_the_results": {"notes": ["Another state ties with parallel spins, which are shown by convention.", "Through its 6 Se, Bi shares edges with 6 Np. Through its 6 Se, Np shares edges with 3 Bi and 3 Np. That count leaves out Rb.", "The magnetic order is undecided, since the lowest states are too close to rank with confidence.", "The gap depends on the order: in r²SCAN+rVV10 and on the same k-points, another state, with opposed spins and no net moment, has a gap that is 0.22 eV wider.", "The band gap is indirect, from Γ to the zone-boundary point k = (0, 1, 0). Both edges of the gap belong to the majority spin. The least direct gap within one spin lies at a point near k = (0.28, 0.06, −0.2). r²SCAN puts the filled 5f levels of neptunium too high and the empty ones too low, so the real gap may be much wider than r²SCAN's. Here k is in the reciprocal axes of the conventional cell."]}, "run_times": {"relaxation_and_ground_state": ["The learned potential PET-OMat, first guess at the structure, which DFT may not use (12 atoms): 6 s on 4 vCPUs (AMD EPYC).", "r²SCAN+rVV10 single point, 7 runs (12 atoms, spin-polarised): from 85 s (24 k-points, light settings) to 4.6 min (3×3×3 k-mesh) on 4 vCPUs (Intel Xeon), summing to 14 min.", "r²SCAN+rVV10 single point, 15 runs (spin-polarised): from 15 s (24 atoms, 12 k-points, light settings) to 6.8 min (24 atoms, 80 k-points) on 16 vCPUs, summing to 22 min.", "r²SCAN+rVV10 single point, 2 runs (spin-polarised): 11 min (24 atoms, 80 k-points) and 1.7 h (48 atoms, 40 k-points) on 32 vCPUs (Intel Xeon).", "r²SCAN+rVV10 relaxation, 3 runs (spin-polarised): from 78 s (12 atoms, 3×3×3 k-mesh, 6 steps) to 9.2 min (24 atoms, 18 k-points, 4 steps) on 16 vCPUs, summing to 12 min.", "r²SCAN+rVV10 relaxation, 2 runs (48 atoms, spin-polarised): 2.4 h (12 k-points, 6 steps) and 5.0 h (40 k-points, 2 steps) on 32 vCPUs (Intel Xeon).", "r²SCAN+rVV10 relaxation, with its SCF unconverged, 2 runs (48 atoms, spin-polarised): 8.4 min (12 k-points) and 89 min (40 k-points) on 16 vCPUs.", "r²SCAN+rVV10 single point, with its SCF unconverged (48 atoms, 40 k-points, spin-polarised): 88 min on 16 vCPUs (Intel Xeon).", "r²SCAN+rVV10 single point with band energies, 3 runs (12 atoms, spin-polarised): from 82 s (3×3×3 k-mesh, bands at 16 k-points) to 4.6 min (160 k-points, bands at 39 k-points) on 16 vCPUs (Intel Xeon), summing to 8.5 min.", "r²SCAN+rVV10+SOC single point with band energies, 2 runs (12 atoms, 3×3×3 k-mesh): 6.3 min (bands at 16 k-points) and 19 min (with a search for the band edges over many further k-points) on 16 vCPUs (Intel Xeon).", "Together these used 362 vCPU-hours."]}}